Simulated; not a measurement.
{"case": "Bi in place of As at the interface of In₀.₂₅Ga₀.₇₅As on GaAs(001)", "method": "The results below are calculated by density functional theory, and not measured. Each follows the name of its functional. The learned potential PET-MAD relaxed 72 starting structures. From its lowest and displacements of the best, r²SCAN in our DFT code (PAW, 500 eV, Gaussian smearing of 0.1 eV) relaxed 18 to 0.02 eV/Å on a shifted 3×3 k-mesh, and gave the listed sites' values on 7×7. The cell keeps the clean superlattice's size. HSE06, also in our DFT code, ran on the whole cell at r²SCAN's structures. Its value is its difference from r²SCAN on 2×2, added to r²SCAN's. Taking that on 2×2 with another shift instead moves the energies and shifts that are given by up to 0.01 eV. Band edges are the bulk crystal's in the same functional, placed in the cell by the potential at its atoms. For the lower density, only each region's lowest site, and any undistorted rival of a distorted one, were relaxed again by r²SCAN in a wider cell, with spin where they had it and values on 4×4. The meshes leave a change of under about 0.03 eV between the densities unresolved. A site has spin only where a moment is given. Nothing has spin–orbit coupling.", "check_against_measurements": "Eight partition energies, of B, P and As between Si or Ge and SiGe and of Be and Zn at junctions on GaAs and InP, were compared with values worked out from measured concentrations, after scaling to the measured alloy where that differed. r²SCAN had the preferred side right in all eight and missed them by 0.05 eV (root mean square), and HSE06 by 0.07 eV, against 0.12 eV for guessing no preference. Arsenic was tested only against Ge, and the values on Si are means over two ordered alloys, of which that with 25% Ge gave P no preference. No measurement tested the segregation energies to the interface itself, the shifts, the offsets, any interstitial, any other dopant or host, or any other sort of junction.", "numerical_checks": "In 13 cases at such junctions, r²SCAN single points in VASP came within 0.02 eV of our DFT code's for one segregation energy each and any shift, and a finer k-mesh moved those by up to 0.02 eV. A longer search found no lower site for that energy. In eight more, with Li, Na, Cu, Br, Tl, Pb, Sc and Cd, r²SCAN in VASP came within 0.03 eV.", "limits": "This is one ordered interface at 0 K, with one dopant atom in each cell. It has no steps, dislocations, vacancies, clusters or second phases, which can dominate a real sample, and nothing tests whether so much of the dopant would dissolve.", "interface": "Calculated figures here are r²SCAN's, unless another method is named. The cell is a coherent (001) superlattice of 28 Å of GaAs and 29 Å of In₀.₂₅Ga₀.₇₅As, in the zinc-blende structure, at r²SCAN's lattice constant of GaAs (a = 5.667 Å). The In₀.₂₅Ga₀.₇₅As is compressed by 2.0% in the plane. The In₀.₂₅Ga₀.₇₅As is an ordered stand-in for the random alloy, in which every As has one In and three Ga neighbours. Its cation planes are alternately half In and pure Ga, and the boundary is taken at the plane of Ga before the first with In. The atoms and the period were relaxed in r²SCAN from the ideal lattice's sites. No intermixed or stepped interface was tried, and there are no dislocations.", "definitions": "The segregation energy is that of the cell with Bi on the lowest site found at the interface, less that with it on the lowest found in one side's interior, both in place of As. It is negative where the dopant prefers the interface, which reaches from about 4.5 Å under the boundary to 3.7 Å over it. The boundary is the height at which GaAs, below, meets In₀.₂₅Ga₀.₇₅As. The energies in sites count from that lowest site at the interface. Every cell is neutral and has one dopant, so in an interior too the dopants form a sheet. Its carriers can pass to the other side, 1 to 2 nm away, so that reference isn't a bulk crystal's at a set Fermi level. The shift is the rise that the dopant gives to the bands of In₀.₂₅Ga₀.₇₅As against those of GaAs, from the electrostatic potential at each side's deep atoms, followed along its slope to the boundary. Only one of the cell's two interfaces is doped. An offset is the edge of In₀.₂₅Ga₀.₇₅As less that of GaAs. It wasn't tried in place of Ga or In or as an interstitial, where it may lie lower.", "dopant_density_in_1e14_per_cm2": 1.56, "segregation_energy_eV": {"from the interior of GaAs": {"r2SCAN": -0.01, "HSE06": -0.01}, "from the interior of In₀.₂₅Ga₀.₇₅As": {"r2SCAN": -0.03, "HSE06": -0.02}}, "band_offset_shift_eV": {"r2SCAN": 0.0, "HSE06": 0.0}, "lowest_site_at_the_interface": {"relaxed_in": "r2SCAN", "place": "the second atomic layer of GaAs", "sort": "in place of As", "height_over_the_boundary_A": -1.4, "neighbours": "4 Ga at 2.62 to 2.64 Å", "replaces_atom": 73}, "partition_energy_eV": {"inside In₀.₂₅Ga₀.₇₅As less inside GaAs": {"r2SCAN": 0.02, "HSE06": 0.02}}, "band_offsets_eV": {"r2SCAN": {"clean": {"valence": 0.11, "conduction": -0.23}, "doped": {"valence": 0.11, "conduction": -0.23}}, "HSE06": {"clean": {"valence": 0.12, "conduction": -0.24}, "doped": {"valence": 0.12, "conduction": -0.24}}}, "at_a_lower_density_in_r2SCAN": {"dopant_density_in_1e14_per_cm2": 0.78, "segregation_energy_eV": {"from the interior of GaAs": -0.01, "from the interior of In₀.₂₅Ga₀.₇₅As": -0.03}, "band_offset_shift_eV": 0.0, "neighbours_at_the_interface": "4 Ga at 2.64 to 2.65 Å"}, "sites": [{"relaxed_in": "r2SCAN", "place": "the interior of GaAs", "sort": "in place of As", "height_over_the_boundary_A": -15.6, "neighbours": "4 Ga at 2.63 Å", "replaces_atom": 33, "counts_as_the_interface": false, "energy_eV": {"r2SCAN": 0.01, "HSE06": 0.01}}, {"relaxed_in": "r2SCAN", "place": "the eighth atomic layer of GaAs", "sort": "in place of As", "height_over_the_boundary_A": -9.9, "neighbours": "4 Ga at 2.63 Å", "replaces_atom": 49, "counts_as_the_interface": false, "energy_eV": {"r2SCAN": 0.01}}, {"relaxed_in": "r2SCAN", "place": "the fourth atomic layer of GaAs", "sort": "in place of As", "height_over_the_boundary_A": -4.2, "neighbours": "4 Ga at 2.63 to 2.64 Å", "replaces_atom": 65, "counts_as_the_interface": true, "energy_eV": {"r2SCAN": 0.0, "HSE06": 0.0}, "band_offset_shift_eV": {"r2SCAN": 0.0, "HSE06": 0.0}}, {"relaxed_in": "r2SCAN", "place": "the second atomic layer of GaAs", "sort": "in place of As", "height_over_the_boundary_A": -1.4, "neighbours": "4 Ga at 2.62 to 2.64 Å", "replaces_atom": 73, "counts_as_the_interface": true, "energy_eV": {"r2SCAN": 0.0, "HSE06": 0.0}, "band_offset_shift_eV": {"r2SCAN": 0.0, "HSE06": 0.0}}, {"relaxed_in": "r2SCAN", "place": "the first atomic layer of In₀.₂₅Ga₀.₇₅As", "sort": "in place of As", "height_over_the_boundary_A": 1.4, "neighbours": "3 Ga at 2.63 to 2.64 Å and 1 In at 2.76 Å", "replaces_atom": 81, "counts_as_the_interface": true, "energy_eV": {"r2SCAN": 0.04}, "band_offset_shift_eV": {"r2SCAN": -0.01}}, {"relaxed_in": "r2SCAN", "place": "the interior of In₀.₂₅Ga₀.₇₅As", "sort": "in place of As", "height_over_the_boundary_A": 13.2, "neighbours": "3 Ga at 2.63 to 2.64 Å and 1 In at 2.76 Å", "replaces_atom": 113, "counts_as_the_interface": false, "energy_eV": {"r2SCAN": 0.03, "HSE06": 0.02}}], "change_in_an_electrons_potential_energy": {"about": "In r²SCAN, with the dopant on that lowest site: the median over the other atoms in slices of 4 Å, against the deep atoms of GaAs.", "height_over_the_boundary_A": [-26, -22, -18, -14, -10, -6, -2, 1, 6, 10, 14, 18, 22, 26, 29], "eV": [0.0, 0.0, 0.0, 0.0, 0.0, -0.01, 0.01, -0.01, 0.0, 0.0, 0.0, 0.0, 0.0, 0.0, 0.0]}, "structures": {"about": "Cartesian positions in Å, both relaxed in r²SCAN. The doped one has the lowest site at the interface, and began from PET-MAD's relaxed structure. Atoms count from 1.", "cell": [[8.0147, 0.0, 0.0], [0.0, 8.0147, 0.0], [0.0, 0.0, 57.7388]], "boundary_z": 27.62, "clean": ["As 4.007 2.028 0.699", "As -0.001 6.035 0.699", "As 4.007 5.987 0.699", "As -0.001 1.980 0.699", "Ga -0.001 0.000 2.137", "Ga 4.007 4.008 2.137", "Ga 4.007 0.000 2.095", "Ga -0.001 4.007 2.095", "As 2.012 0.000 3.533", "As 6.020 4.007 3.533", "As 6.001 0.000 3.533", "As 1.994 4.007 3.533", "Ga 2.003 2.004 4.950", "Ga 6.010 6.011 4.950", "Ga 2.003 6.011 4.950", "Ga 6.011 2.004 4.950", "As 4.007 2.006 6.367", "As 0.000 6.014 6.367", "As 4.007 6.008 6.367", "As 0.000 2.001 6.367", "Ga 0.000 0.000 7.786", "Ga 4.007 4.007 7.786", "Ga 4.007 0.000 7.781", "Ga -0.001 4.007 7.781", "As 2.004 0.000 9.200", "As 6.011 4.007 9.201", "As 6.010 0.000 9.201", "As 2.002 4.007 9.201", "Ga 2.003 2.003 10.618", "Ga 6.010 6.011 10.617", "Ga 2.003 6.011 10.617", "Ga 6.011 2.004 10.618", "As 4.007 2.003 12.034", "As 0.000 6.011 12.034", "As 4.007 6.010 12.034", "As 0.000 2.003 12.034", "Ga 0.000 0.000 13.451", "Ga 4.007 4.007 13.451", "Ga 4.007 -0.001 13.451", "Ga 0.000 4.007 13.451", "As 2.003 -0.001 14.868", "As 6.010 4.007 14.868", "As 6.011 0.000 14.868", "As 2.004 4.007 14.868", "Ga 2.003 2.003 16.285", "Ga 6.011 6.011 16.285", "Ga 2.003 6.010 16.285", "Ga 6.011 2.003 16.285", "As 4.007 2.002 17.702", "As 0.000 6.009 17.702", "As 4.007 6.011 17.702", "As 0.000 2.004 17.702", "Ga 0.000 -0.001 19.116", "Ga 4.007 4.007 19.117", "Ga 4.007 -0.001 19.121", "Ga 0.000 4.006 19.121", "As 2.001 -0.001 20.536", "As 6.008 4.007 20.536", "As 6.013 -0.001 20.536", "As 2.006 4.006 20.536", "Ga 2.003 2.003 21.953", "Ga 6.011 6.010 21.953", "Ga 2.003 6.010 21.952", "Ga 6.010 2.003 21.953", "As 4.007 1.994 23.369", "As -0.001 6.001 23.369", "As 4.007 6.020 23.369", "As -0.001 2.012 23.369", "Ga -0.001 -0.001 24.765", "Ga 4.007 4.007 24.765", "Ga 4.006 0.000 24.808", "Ga -0.001 4.007 24.808", "As 1.979 0.000 26.203", "As 5.986 4.007 26.203", "As 6.034 -0.001 26.203", "As 2.027 4.007 26.203", "Ga 2.003 2.003 27.622", "Ga 6.010 6.011 27.622", "Ga 2.002 6.011 27.622", "Ga 6.010 2.003 27.622", "As 4.006 1.900 29.031", "As -0.001 5.907 29.031", "As 4.006 6.116 29.031", "As -0.001 2.108 29.031", "In -0.002 0.000 30.529", "In 4.005 4.008 30.529", "Ga 4.006 0.001 30.583", "Ga -0.002 4.008 30.583", "As 2.067 0.001 32.084", "As 6.074 4.008 32.084", "As 5.945 0.001 32.084", "As 1.937 4.008 32.084", "Ga 2.002 2.005 33.498", "Ga 6.009 6.012 33.498", "Ga 2.002 6.012 33.497", "Ga 6.009 2.004 33.498", "As 4.006 1.923 34.911", "As -0.002 5.930 34.911", "As 4.005 6.093 34.911", "As -0.002 2.086 34.911", "In -0.001 0.001 36.434", "In 4.006 4.009 36.435", "Ga 4.006 0.001 36.441", "Ga -0.002 4.008 36.442", "As 2.079 0.001 37.966", "As 6.086 4.008 37.966", "As 5.934 0.001 37.965", "As 1.926 4.008 37.966", "Ga 2.003 2.005 39.379", "Ga 6.010 6.012 39.380", "Ga 2.002 6.012 39.379", "Ga 6.010 2.004 39.379", "As 4.006 1.927 40.793", "As -0.001 5.934 40.793", "As 4.006 6.090 40.793", "As -0.001 2.083 40.793", "In 0.000 0.001 42.320", "In 4.008 4.008 42.320", "Ga 4.007 0.001 42.320", "Ga 0.000 4.008 42.320", "As 2.081 0.001 43.848", "As 6.089 4.008 43.848", "As 5.933 0.001 43.847", "As 1.925 4.008 43.847", "Ga 2.003 2.005 45.261", "Ga 6.011 6.012 45.262", "Ga 2.003 6.012 45.261", "Ga 6.010 2.004 45.261", "As 4.007 1.928 46.675", "As 0.000 5.936 46.675", "As 4.007 6.088 46.675", "As 0.000 2.080 46.675", "In 0.000 0.001 48.206", "In 4.008 4.008 48.207", "Ga 4.007 0.001 48.199", "Ga 0.000 4.008 48.199", "As 2.085 0.001 49.730", "As 6.093 4.008 49.730", "As 5.930 0.000 49.729", "As 1.923 4.008 49.730", "Ga 2.004 2.004 51.143", "Ga 6.011 6.012 51.143", "Ga 2.004 6.011 51.143", "Ga 6.011 2.004 51.143", "As 4.007 1.939 52.557", "As 0.000 5.947 52.557", "As 4.007 6.076 52.557", "As 0.000 2.068 52.557", "In 0.000 0.000 54.111", "In 4.007 4.007 54.112", "Ga 4.007 0.000 54.058", "Ga 0.000 4.007 54.058", "As 2.108 0.000 55.610", "As 6.115 4.007 55.610", "As 5.906 0.000 55.609", "As 1.899 4.008 55.610", "Ga 2.003 2.004 57.019", "Ga 6.011 6.011 57.019", "Ga 2.003 6.011 57.019", "Ga 6.010 2.004 57.019"], "doped": ["As 4.006 2.048 0.663", "As -0.001 6.056 0.663", "As 4.006 6.007 0.663", "As -0.001 2.000 0.663", "Ga -0.001 0.020 2.098", "Ga 4.007 4.028 2.099", "Ga 4.007 0.020 2.054", "Ga -0.001 4.028 2.055", "As 2.013 0.020 3.489", "As 6.020 4.028 3.490", "As 6.001 0.020 3.490", "As 1.993 4.027 3.490", "Ga 2.003 2.023 4.902", "Ga 6.011 6.031 4.903", "Ga 2.003 6.031 4.902", "Ga 6.011 2.024 4.903", "As 4.007 2.026 6.316", "As 0.000 6.034 6.316", "As 4.007 6.028 6.316", "As 0.000 2.020 6.316", "Ga 0.000 0.020 7.732", "Ga 4.006 4.027 7.730", "Ga 4.007 0.020 7.727", "Ga 0.000 4.027 7.725", "As 2.005 0.019 9.143", "As 6.012 4.027 9.139", "As 6.010 0.019 9.142", "As 2.002 4.026 9.142", "Ga 2.004 2.023 10.556", "Ga 6.011 6.029 10.553", "Ga 2.004 6.029 10.556", "Ga 6.011 2.024 10.553", "As 4.009 2.024 11.968", "As -0.002 6.028 11.967", "As 4.009 6.028 11.967", "As -0.002 2.024 11.967", "Ga -0.003 0.019 13.377", "Ga 4.008 4.026 13.384", "Ga 4.011 0.018 13.377", "Ga -0.001 4.026 13.383", "As 2.003 0.018 14.782", "As 6.011 4.025 14.800", "As 6.011 0.018 14.795", "As 2.004 4.026 14.796", "Ga 2.004 2.014 16.200", "Ga 6.012 6.031 16.213", "Ga 2.004 6.036 16.200", "Ga 6.011 2.020 16.212", "As 4.001 2.012 17.618", "As 0.007 6.034 17.620", "As 4.001 6.037 17.619", "As 0.007 2.015 17.620", "Ga 0.001 0.017 19.045", "Ga 3.990 4.024 19.014", "Ga 4.008 0.017 19.049", "Ga 0.018 4.024 19.022", "As 2.002 0.015 20.469", "As 6.007 4.022 20.390", "As 6.014 0.015 20.462", "As 2.008 4.023 20.460", "Ga 2.004 2.020 21.886", "Ga 6.009 5.987 21.832", "Ga 2.006 6.025 21.886", "Ga 6.010 2.058 21.832", "As 4.034 2.036 23.276", "As -0.026 5.987 23.271", "As 4.034 6.009 23.278", "As -0.027 2.060 23.272", "Ga -0.125 0.016 24.598", "Ga 4.021 4.021 24.726", "Ga 4.128 0.016 24.658", "Ga 0.001 4.025 24.769", "Bi 1.972 0.014 26.176", "As 5.995 4.023 26.174", "As 6.039 0.014 26.168", "As 2.035 4.021 26.178", "Ga 2.006 2.143 27.725", "Ga 6.019 6.020 27.602", "Ga 2.012 5.900 27.724", "Ga 6.016 2.024 27.599", "As 4.042 1.942 29.065", "As -0.023 5.896 29.071", "As 4.044 6.108 29.067", "As -0.028 2.157 29.072", "In -0.001 0.019 30.533", "In 4.050 4.024 30.592", "Ga 4.008 0.019 30.596", "Ga -0.041 4.028 30.650", "As 2.065 0.022 32.092", "As 6.076 4.032 32.176", "As 5.949 0.024 32.101", "As 1.941 4.028 32.098", "Ga 1.998 2.025 33.513", "Ga 6.009 6.055 33.543", "Ga 2.001 6.033 33.511", "Ga 6.007 2.009 33.543", "As 3.994 1.939 34.937", "As 0.005 5.960 34.937", "As 3.997 6.125 34.936", "As 0.003 2.103 34.938", "In 0.002 0.024 36.464", "In 4.002 4.033 36.447", "Ga 3.993 0.025 36.470", "Ga -0.002 4.032 36.459", "As 2.074 0.024 37.996", "As 6.082 4.032 37.977", "As 5.929 0.025 37.981", "As 1.925 4.031 37.981", "Ga 1.999 2.032 39.397", "Ga 6.005 6.035 39.391", "Ga 1.999 6.031 39.398", "Ga 6.005 2.029 39.390", "As 4.004 1.951 40.804", "As -0.007 5.955 40.804", "As 4.004 6.112 40.805", "As -0.007 2.108 40.803", "In -0.005 0.024 42.325", "In 4.003 4.031 42.329", "Ga 4.003 0.024 42.327", "Ga -0.007 4.031 42.329", "As 2.076 0.023 43.849", "As 6.084 4.030 43.854", "As 5.929 0.023 43.851", "As 1.920 4.031 43.851", "Ga 1.999 2.027 45.260", "Ga 6.006 6.035 45.262", "Ga 1.998 6.035 45.260", "Ga 6.006 2.026 45.262", "As 4.002 1.950 46.671", "As -0.005 5.958 46.671", "As 4.002 6.110 46.671", "As -0.004 2.102 46.671", "In -0.003 0.022 48.199", "In 4.004 4.030 48.198", "Ga 4.003 0.023 48.191", "Ga -0.004 4.030 48.191", "As 2.082 0.022 49.718", "As 6.089 4.029 49.717", "As 5.926 0.022 49.717", "As 1.919 4.029 49.717", "Ga 2.001 2.026 51.127", "Ga 6.008 6.033 51.127", "Ga 2.001 6.033 51.127", "Ga 6.008 2.025 51.127", "As 4.004 1.961 52.537", "As -0.003 5.969 52.537", "As 4.005 6.096 52.537", "As -0.003 2.089 52.537", "In -0.002 0.022 54.089", "In 4.006 4.029 54.089", "Ga 4.006 0.021 54.033", "Ga -0.001 4.029 54.033", "As 2.107 0.021 55.582", "As 6.115 4.028 55.582", "As 5.904 0.021 55.582", "As 1.897 4.028 55.581", "Ga 2.003 2.025 56.987", "Ga 6.010 6.032 56.987", "Ga 2.003 6.032 56.987", "Ga 6.010 2.024 56.987"]}, "run_times": ["r²SCAN relaxation in our DFT code, 19 runs (160 atoms): 259 to 820 s each on 16 vCPUs (AMD EPYC).", "search of the dopant's sites with the learned potential PET-MAD (160 atoms): 125 s on 16 vCPUs (Intel Xeon).", "r²SCAN single point in our DFT code, 7 runs (160 atoms): 466 to 619 s each on 32 vCPUs (AMD EPYC).", "HSE06 single point in our DFT code, 10 runs (160 atoms): 178 to 365 s each on 32 vCPUs (AMD EPYC).", "r²SCAN single point in our DFT code, 10 runs (160 atoms): 93 to 294 s each on 16 vCPUs (AMD EPYC, Intel Xeon).", "r²SCAN relaxation in our DFT code, 4 runs (320 atoms): 176 to 510 s each on 32 vCPUs (AMD EPYC).", "r²SCAN single point in our DFT code, 4 runs (320 atoms): 582 to 779 s each on 60 vCPUs (Intel Xeon).", "r²SCAN band edges of a bulk crystal in our DFT code, 4 runs (2 to 8 atoms): 2 to 16 s each on 16 vCPUs (AMD EPYC).", "HSE06 band edges of a bulk crystal in our DFT code, 2 runs (2 to 8 atoms): 8 to 35 s each on 16 vCPUs (AMD EPYC)."]}